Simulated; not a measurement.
{"formula": "Cd2MnPuO6", "space_group": "R-3", "property": "effective masses", "method": {"name": "r²SCAN+U without spin–orbit coupling or phonons, as the bare bands' conductivity masses, averaged over each edge's carriers at 300 K", "program": "The DFT code and BoltzTraP2 26.3.1", "known_error": "We have no test on magnets or on f bands, whose masses depend strongly on the functional and the U."}, "notes": ["A carrier's mass is the harmonic mean over directions.", "The distance to the next band is the least at one k-point, among the states within 0.1 eV of the edge.", "A density-of-states mass is that of one band with both spins which would hold as many carriers.", "The moments are held in their order, which a real crystal may have lost at 300 K. Another order, even of nearly the same energy, can halve or double a heavy mass.", "These masses can depend strongly on the U, and with the same U two codes differed by a quarter in one of our tests. Real carriers in such a crystal may hop as small polarons, which are left out.", "In reality an actinide's 5f bands are much changed by spin–orbit coupling and by correlation, which are left out, so the figures for any edge that is made of them are only a rough guide.", "Coordinates of k are in the reciprocal axes of the conventional cell.", "The remaining notes are on the crystal's structure and ground state.", "A partly filled 5f shell has several states in r²SCAN, and a calculation can end in one that is up to 0.1 eV per atom above the lowest, with another gap and another ranking of the magnetic orders.", "r²SCAN puts the filled 5f levels of plutonium too high and the empty ones too low, so the real gap may be much wider than r²SCAN's, as it was by 1.5 to 2 eV in our tests of three dioxides.", "With spin–orbit coupling a gap in r²SCAN+U is usually too narrow, so it needn't be nearer the real one than the gap without.", "r²SCAN+U can choose the wrong magnetic order, or give one to a crystal that really has none."], "caution": "Some of these results are doubtful; see the notes after them.", "values": {"electron_mass_mₑ": 2.0, "electron_masses_by_direction_mₑ": {"in the ab plane": 1.6, "along c": 3.5}, "electron_density_of_states_mass_mₑ": 3.1, "effective_density_of_conduction_states_at_300_K_per_cm3": 1.4e+20, "conduction_bottom_at": "zone-boundary point k = (0, 0.5, 1)", "distance_to_the_next_conduction_band_of_its_spin_eV": 0.13, "distance_to_the_conduction_bottom_of_the_other_spin_eV": 0.88, "hole_mass_mₑ": 1.4, "hole_masses_by_direction_mₑ": {"in the ab plane": 1.2, "along c": 1.9}, "hole_density_of_states_mass_mₑ": 0.8, "effective_density_of_valence_states_at_300_K_per_cm3": 1.8e+19, "valence_top_at": "Γ", "distance_to_the_next_valence_band_of_its_spin_eV": 0.13, "distance_to_the_valence_top_of_the_other_spin_eV": 1.47}, "structure": {"cell": {"a": 5.483, "c": 14.459}, "sites": [["Cd", "6c", 0, 0, 0.2708], ["Mn", "3a", 0, 0, 0], ["Pu", "3b", 0, 0, 0.5], ["O", "18f", -0.0197, 0.3868, 0.2578]], "relaxed_in": "r²SCAN+U (U = 1.7 eV on Mn)", "starting_structure": "a calculated one from the Alexandria database"}, "ground_state": {"method": "r²SCAN+U", "program": "dft", "energy_above_hull_meV_per_atom": 116, "magnetic_order": "ferromagnetic"}, "notes_on_the_results": {"notes": ["HSE06 puts the valence top at zone-boundary point k = (0.5, 0, 0.5), so the holes' masses may differ from these.", "The gap of these bands, 0.75 eV, is well under HSE06's, 2.43, so their edges may be other states than the real ones, or have other shapes.", "The remaining notes are on the crystal's structure and ground state.", "The ground state's moments on plutonium are the spins alone, without the orbital moments that spin–orbit coupling brings. The real moments on plutonium, and their order, may be quite different, or they may vanish."]}, "run_times": {"this_property": ["r²SCAN+U single point with band energies, 5 runs (10 atoms, 400 k-points, spin-polarised): from 25 s to 63 s (both of those: bands at 320 k-points) on 16 vCPUs, summing to 3.2 min.", "BoltzTraP2, band interpolation and Boltzmann transport (10 atoms, 6 bands, 600 irreducible k-points): 8 s on 4 vCPUs (AMD EPYC).", "Together these used 51 vCPU-minutes."]}}